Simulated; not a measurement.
{"property": "capture of carriers at a defect's level", "host": "zinc-blende BAs", "formula": "BAs", "space_group": "F-43m", "defect": "an interstitial H", "symbol": "H_i", "level": "(0/-1)", "method": "Every value is calculated by DFT, and not measured, in our plane-wave PAW DFT code. Each is under its method's name: the screened hybrid HSE06; DD-r²SCAN, which is r²SCAN with a share of 1/ε∞ = 0.107 of unscreened exact exchange; the middle-range hybrid HISS; or plain r²SCAN, whose gap is too narrow. The cell has 216 sites, on r²SCAN's lattice, with a shifted 2×2×2 k-mesh and smooth cutoffs centred on 480 eV (HSE06 and HISS) and 510 eV (DD-r²SCAN and r²SCAN). The defect's runs and the band edges take large frozen cores for As. Each charge's start came from a search of many sites, shapes and spins in r²SCAN and HSE06, on an earlier build. HSE06 relaxed those starts. To find two states that a downhill path joins, one charge's structure is then given the other charge and relaxed. Each method relaxed both states at those spins, and followed each along the line through the minima, with closed shells kept unpolarised. Lower electronic states were searched for at both minima's structures, and not at the other points. The points take a looser SCF tolerance than the default, which moved a test's energy by under 0.2 meV. Where the carrier leaves its orbital on the defect, the difference of the two curves is extended as a straight line. Levels have Kumagai and Oba's correction (Phys. Rev. B 89, 195205), and count from that method's own band edges. The ions beyond the cell are added, as a second vibration that a point charge displaces, to the relaxation energies, Huang–Rhys factors, light, barriers and cross-sections. Cross-sections follow Alkauskas, Yan and Van de Walle (Phys. Rev. B 90, 075202), on each method's anharmonic curves. All take HSE06's electron–phonon coupling with the bands within 26 meV of the edge, uncorrected for the cell's charge, and a point charge's Sommerfeld factor at HSE06's harmonic mean mass. That analysis is by our own code. There is no spin–orbit coupling, dispersion term, vibrational entropy or narrowing of the gap by vibrations.", "lab_check": {"result": "This kind missed most of the marks that were set before it was compared with measurements. Only its levels passed. The figures are HSE06's, mostly for Si, Ge and GaN, and no gate oxide or silicon nitride was checked.", "levels": "Passed in HSE06 and DD-r²SCAN, and missed in the other two. 55 of 57 were found, and missed by 0.13 eV on average (10% of the gap), and by up to 0.67. DD-r²SCAN's missed by 0.13, HISS's by 0.18 and r²SCAN's by 0.28. Differences within a host missed by 0.14 eV, which is 90% of their mean size, though those over 0.2 eV had the right sign in 93% of pairs. The only three in oxides (Ga₂O₃ and ZnO) were all about 0.4 eV too shallow (34 to 71% of their depth). HSE06's gaps of GaN and AlN are 8% too narrow, and the other hybrids' 5 to 16% too wide. Oxides' gaps may be further off.", "relaxation_energies": "Missed. 20 were too large by 0.17 eV on average (53% of the measured mean), as an offset and not a factor, and the other hybrids' were larger still. In GaN about 0.07 eV of that comes from how the measured ones are defined. Changes within a host were good to 28%, and those over 0.1 eV had the right sign in 96% of pairs. Ten phonon energies were 37% too low, largely as they leave out the ions beyond the cell.", "light": "Missed. All 16 energies were too low, by 0.45 eV on average (17%; DD-r²SCAN's missed by 12% and HISS's by 11%) and by up to 1.3 in ZnO, though changes over 0.2 eV within a host all had the right sign. Ten widths in GaN were within 11% on average, but their order was unreliable.", "cross_sections": "Missed badly. 30 of 44 got a value. The 16 that release under three times their relaxation energy were off by a median factor of 10, and by up to 10⁵. The other 14 were off by a median factor of about 6,000, and by up to 10¹⁰ or more, nearly all too low, as were all 7 at attractive centres.", "barriers": "Missed. The cross-sections' own had a value for only 11, which missed by 0.02 eV on average, or as much as their size. Of the 16 classical barriers on the curves, 8 were under 0.1 eV, and the rest were 0.12 to 2.3 eV. So a high barrier or a small cross-section here doesn't show that the real capture is slow."}, "known_error": "A random sample, of 69 levels of 25 defects, was repeated in HSE06 in a cell about twice as large, at one k-point. In gaps over 2 eV the levels moved by 0.3% of the gap on average, the relaxation energies by 1.5% of their mean and the barriers by 5% of theirs. In narrower gaps those were 1.3%, 7% and 27%, the last mostly in a few cases. Cross-sections typically moved under twofold, but at worst by over 10⁵ (in Ge). By the later, fuller set of those repeats, about one in nine distances between the minima, and one in seven Huang–Rhys factors, moved by 10% or more. Searching 26 crossings in all coordinates changed their barriers by about 20% of their mean, and lowered 5 by over 0.1 eV. In a small cell, VASP's HSE06 repeated 172 sums of the two relaxation energies to 0.3% of their mean in the wider gaps, and to 0.5% in the narrower. In one more it ended in another electronic state, and was 55% higher. A barrier that rests on an extended curve is rough. Searching 61 defects again, with three times the random moves, found a lower state at 7 of their 183 stable charges (4%).", "definitions": "Q is the mass-weighted distance along the straight line from the higher charge's minimum (x = 0) to the lower's (x = 1). A charge's relaxation energy is its energy at the other's structure above its own minimum. Its phonon energy is from the cell's curvature along Q about that minimum, and its Huang–Rhys factor counts the phonons in its relaxation. A barrier on the curves is the least classical energy at which the two states meet, with the carrier at its band's edge. Tunnelling or a crossing off the line can make a real activation energy far lower, and a repulsive centre's field adds to it. Marcus's is (released − λ)²/4λ, for the mean relaxation energy λ, where the two are within twofold. A capture is inverted if it releases more than the final charge's relaxation energy. Light's energies are vertical ones, between the level and that band's edge. They're given where they lie in the gap and both charges keep the carrier on the defect, and don't show that it glows. A width is at half height, for a Gaussian. It takes one vibration along the line for all those in the cell, and so is narrower than they would give wherever soft and stiff ones both take part. A cross-section is for direct capture by many phonons alone, into one final structure, and is the coefficient over √(3kT/m), with the density-of-states mass. It leaves out capture through excited or hydrogen-like states, other vibrations, Auger capture and light, so a real one can be far larger. The carrier is taken to be in its band, though many oxides trap holes by themselves. A host's atom between the sites, with an empty site beside it, has sometimes just swung aside by about 1 Å, with its bonds whole. A small v is a vacancy.", "band_gap_eV": {"HSE06": 1.83, "DD-r²SCAN": 1.88, "HISS": 2.15, "r²SCAN": 1.38}, "level_above_valence_band_eV": {"HSE06": 1.51, "DD-r²SCAN": 1.55, "HISS": 1.79, "r²SCAN": 1.22}, "distance_between_the_minima_u½Å": {"HSE06": 1.86, "DD-r²SCAN": 1.7, "HISS": 1.94, "r²SCAN": 1.49}, "longest_move_of_an_atom_Å": {"HSE06": 0.21, "DD-r²SCAN": 0.19, "HISS": 0.22, "r²SCAN": 0.16}, "states": [{"charge": 0, "net_spin_μB": 1, "structure_in_HSE06": "One H lies between the sites, with 1 B at 1.20 Å. Of the host's other atoms, these have drawn apart: B–As from 2.07 to 2.96 Å.", "relaxation_energy_eV": {"HSE06": 0.19, "DD-r²SCAN": 0.17, "HISS": 0.22, "r²SCAN": 0.14}, "phonon_energy_meV": {"HSE06": 22, "DD-r²SCAN": 23, "HISS": 23, "r²SCAN": 24}, "Huang_Rhys_factor": {"HSE06": 8.5, "DD-r²SCAN": 7.3, "HISS": 9.5, "r²SCAN": 5.8}}, {"charge": -1, "net_spin_μB": 0, "structure_in_HSE06": "One H lies between the sites, with 1 B at 1.17 Å. Of the host's other atoms, these have drawn apart: B–As from 2.07 to 3.13 Å.", "relaxation_energy_eV": {"HSE06": 0.14, "DD-r²SCAN": 0.13, "HISS": 0.17, "r²SCAN": 0.1}, "phonon_energy_meV": {"HSE06": 19, "DD-r²SCAN": 19, "HISS": 20, "r²SCAN": 19}, "Huang_Rhys_factor": {"HSE06": 7.6, "DD-r²SCAN": 6.8, "HISS": 8.7, "r²SCAN": 5.4}}], "electron_capture": {"reaction": "H_i(0) + e⁻ → H_i(-1)", "centre": "neutral", "energy_released_eV": {"HSE06": 0.31, "DD-r²SCAN": 0.34, "HISS": 0.36, "r²SCAN": 0.16}, "barrier_on_the_curves_eV": {"HSE06": 0.09, "DD-r²SCAN": 0.15, "HISS": 0.08, "r²SCAN": 0.01}, "Marcus's_barrier_eV": {"HSE06": 0.03, "DD-r²SCAN": 0.06, "HISS": 0.04, "r²SCAN": 0.0}, "emitted_light_eV": {"HSE06": 0.17, "DD-r²SCAN": 0.21, "HISS": 0.19, "r²SCAN": 0.06}, "its_width_at_0_K_eV": {"HSE06": 0.12, "DD-r²SCAN": 0.11, "HISS": 0.13}, "absorbed_light_that_frees_the_carrier_eV": {"HSE06": 0.51, "DD-r²SCAN": 0.51, "HISS": 0.58, "r²SCAN": 0.29}, "direct_multiphonon_cross_section_at_300_K_cm²": {"HSE06": 1.5e-15, "DD-r²SCAN": 3.7e-16, "HISS": 1.5e-15, "r²SCAN": 7.9e-15}, "its_range_among_the_hybrids_in_decades": 0.6, "in_HSE06": {"coupling_eV_per_u½Å": 0.019, "coupling_taken_at": "H_i(-1)", "Sommerfeld_factor_at_300_K": 1.0, "coefficient_at_300_K_cm³_per_s": 3e-08, "cross_section_cm²": {"150 K": 7.8e-16, "450 K": 2.2e-15}, "its_activation_energy_near_300_K_eV": 0.03}}, "hole_capture": {"reaction": "H_i(-1) + h⁺ → H_i(0)", "centre": "attractive", "energy_released_eV": {"HSE06": 1.51, "DD-r²SCAN": 1.55, "HISS": 1.79, "r²SCAN": 1.22}, "barrier_rests_on_an_extended_curve_in": "HSE06, DD-r²SCAN, HISS and r²SCAN", "barrier_on_the_curves_eV": {"HSE06": "over 2.5", "DD-r²SCAN": "over 2.5", "HISS": "over 2.5", "r²SCAN": 1.71}, "Marcus's_barrier_eV": {"HSE06": "over 2.5", "DD-r²SCAN": "over 2.5", "HISS": "over 2.5", "r²SCAN": "over 2.5"}, "emitted_light_eV": {"HSE06": 1.32, "DD-r²SCAN": 1.38, "HISS": 1.57, "r²SCAN": 1.08}, "its_width_at_0_K_eV": {"HSE06": 0.16, "DD-r²SCAN": 0.15, "HISS": 0.17, "r²SCAN": 0.14}, "absorbed_light_that_frees_the_carrier_eV": {"HSE06": 1.66, "DD-r²SCAN": 1.67, "HISS": 1.96, "r²SCAN": 1.32}, "doubts_on_the_cross_section": "In HSE06 the capture releases over three times its relaxation energy, where one vibration gives far too little, and other routes usually take over. An attractive centre often captures much faster through its hydrogen-like states.", "direct_multiphonon_cross_section_at_300_K_cm²": {"HSE06": "under 1e-24", "DD-r²SCAN": "under 1e-24", "HISS": "under 1e-24", "r²SCAN": "under 1e-24"}, "in_HSE06": {"coupling_eV_per_u½Å": 0.012, "coupling_taken_at": "H_i(0)", "Sommerfeld_factor_at_300_K": 8.2}}, "agreement_between_methods": {"the_level_lies": {"in the gap's upper half": "HSE06, DD-r²SCAN, HISS and r²SCAN"}, "the_lower_barrier_on_the_curves_is": {"the electron's": "HSE06, DD-r²SCAN, HISS and r²SCAN"}, "the_electron's_capture_is": {"inverted": "HSE06, DD-r²SCAN, HISS and r²SCAN"}, "the_hole's_capture_is": {"inverted": "HSE06, DD-r²SCAN, HISS and r²SCAN"}, "range_of_λ_among_the_hybrids_as_percent_of_its_mean": 27}, "atoms_in_HSE06": {"orbital_that_takes_the_carrier": "By Löwdin's projections at x = 0.5 and one k-point, which can make like atoms differ, it has 46% on As1 (mostly p) and 10% on B1 (mostly p), and 7% on the half of the atoms that is furthest from the defect.", "bonds_and_near_distances_that_change_most_Å_from_0_to_-1": ["H1–As1 1.753 → 1.952", "B1–H1 1.204 → 1.174", "As5–B2 2.070 → 2.060", "As8–B3 2.070 → 2.060", "As6–B2 2.070 → 2.060", "As7–B4 2.070 → 2.060"], "columns": "atom | place at x = 0, in Å from the defect's middle | move to x = 1, in Å | moments at x = 0 and 1, in μB | Bader charges likewise", "nearest_atoms": ["H1 | 0.00 0.00 0.00 | 0.01 0.01 0.01 | 0.04 0.00 | -0.52 -0.57", "B1 | -0.69 -0.69 -0.70 | 0.02 0.02 0.02 | 0.13 0.00 | 0.58 0.72", "As1 | 1.01 1.01 1.01 | 0.12 0.12 0.12 | 0.39 0.00 | -0.24 -0.38", "As2 | -1.74 0.68 -1.74 | 0.01 -0.01 0.01 | 0.01 0.00 | -0.22 -0.23", "As3 | -1.74 -1.74 0.68 | 0.01 0.01 -0.01 | 0.01 0.00 | -0.22 -0.23", "As4 | 0.68 -1.74 -1.74 | -0.01 0.01 0.01 | 0.01 0.00 | -0.22 -0.23", "B2 | -0.48 1.97 1.97 | -0.01 0.00 0.00 | 0.01 0.00 | 0.24 0.25", "B3 | 1.97 1.97 -0.48 | 0.00 0.00 -0.01 | 0.01 0.00 | 0.24 0.25", "B4 | 1.97 -0.48 1.97 | 0.00 -0.01 0.00 | 0.01 0.00 | 0.24 0.25", "As5 | -1.68 0.70 3.09 | 0.00 0.00 -0.01 | 0.01 0.00 | -0.20 -0.20", "As6 | -1.68 3.09 0.70 | 0.00 -0.01 0.00 | 0.01 0.00 | -0.20 -0.20", "As7 | 0.71 -1.68 3.09 | 0.00 0.00 -0.01 | 0.01 0.00 | -0.20 -0.20", "As8 | 0.71 3.09 -1.68 | 0.00 -0.01 0.00 | 0.01 0.00 | -0.20 -0.20", "As9 | 0.72 3.15 3.15 | -0.01 -0.01 -0.01 | 0.04 0.00 | -0.19 -0.14"]}, "curves_in_HSE06": {"columns": "x | Q in u½Å | the cell's energy in eV above its own minimum, of H_i(0) | of H_i(-1). Brackets mark a point that the curve leaves out, as one charge's electrons are changing their state there or before it, and a dash one that wasn't obtained.", "points": ["-2.55 | -4.74 | 2.668 | (3.318)", "-2.04 | -3.80 | 1.461 | 2.059", "-1.49 | -2.78 | 0.668 | 1.179", "-0.84 | -1.56 | 0.176 | 0.545", "0.00 | 0.00 | 0.000 | 0.143", "0.25 | 0.47 | 0.013 | 0.079", "0.50 | 0.93 | 0.049 | 0.035", "0.75 | 1.40 | 0.109 | 0.009", "1.00 | 1.86 | 0.191 | 0.000", "1.99 | 3.71 | 0.768 | 0.171", "2.80 | 5.22 | 1.598 | 0.659", "3.50 | 6.52 | 2.624 | 1.433", "4.21 | 7.84 | (3.981) | 2.614"]}, "host_crystal": {"primitive_cell_Å": ["2.3922 -2.3922 0.0000", "-2.3922 0.0000 -2.3922", "2.3922 2.3922 0.0000"], "supercell_matrix": [[-3, 0, 3], [-3, 0, -3], [-3, -6, -3]], "nearest_image_Å": 14.4, "means_over_directions_in_r²SCAN": {"optical_permittivity": 9.33, "static_permittivity": 9.39, "mean_longitudinal_optical_phonon_meV": 87}, "masses_of_one_band_and_valley_in_HSE06": {"electron": {"density_of_states": 0.35, "harmonic_mean": 0.28}, "hole": {"density_of_states": 0.47, "harmonic_mean": 0.22}}}, "notes_on_the_results": {"notes_with_values_in_HSE06_unless_they_name_another_method": ["This H_i(-1) lies 0.54 eV above the lowest that was found at that charge, and so is metastable. The level between the two charges' lowest states is at 0.98 eV from the valence band's edge."]}, "run_times": ["HSE06 relaxation and search for lower electronic states in our DFT code, 4 runs (217 atoms): 41 to 55 s each on one H100.", "HSE06 in our DFT code: both charges' relaxations, the points of both curves, and the searches for lower electronic states (217 atoms): 427 s on one H100.", "HSE06 relaxation of the perfect supercell, and band edges in the primitive cell, in our DFT code (216 atoms): 16 s on one H100.", "HSE06 electron–phonon couplings with the band edges in our DFT code (217 atoms): 361 s on one H100.", "DD-r²SCAN in our DFT code: both charges' relaxations, the points of both curves, and the searches for lower electronic states (217 atoms): 596 s on one H100.", "DD-r²SCAN relaxation of the perfect supercell, and band edges in the primitive cell, in our DFT code (216 atoms): 26 s on one H100.", "HISS in our DFT code: both charges' relaxations, the points of both curves, and the searches for lower electronic states (217 atoms): 426 s on one H100.", "HISS relaxation of the perfect supercell, and band edges in the primitive cell, in our DFT code (216 atoms): 27 s on one H100.", "r²SCAN in our DFT code: both charges' relaxations, the points of both curves, and the searches for lower electronic states (217 atoms): 6,468 s on 32 vCPUs (Intel Xeon).", "r²SCAN relaxation of the perfect supercell, and band edges in the primitive cell, in our DFT code (216 atoms): 161 s on 32 vCPUs (Intel Xeon)."]}